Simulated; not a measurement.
{"property": "hyperfine couplings of a paramagnetic defect, as ESR and ENDOR would see them", "host": "rock-salt MgO", "formula": "MgO", "defect": "Ga on a site of Mg next to a vacancy of Mg", "symbol": "Ga_Mg–v_Mg", "charge": 1, "spin_S": "1", "method": "Every coupling is calculated by DFT, and not measured, in the plane-wave PAW program VASP 6.6.1 (a patched build), with the tensors as in Szász, Hornos, Marsman and Gali (Phys. Rev. B 88, 075202). Each is under its method's name: the screened hybrid HSE06; DD-PBE0, an unscreened hybrid with a share of 1/ε∞ = 0.333 of exact exchange (with ε∞ from r²SCAN in our DFT code); the meta-GGA r²SCAN; or the GGA PBEsol. With less exact exchange a trapped carrier tends to spread further. The cell has 160 sites, on r²SCAN's lattice from our DFT code, with the Γ point alone, a cutoff of 405 eV and the PAW files Ga_d_GW, Mg_pv and O. The starting structure and the spin came from an earlier search over sites, shapes and spins, in r²SCAN and HSE06 in our DFT code. HSE06 relaxed it at that spin, aiming at forces under 0.05 eV/Å. Each method was then made self-consistent at that one structure and spin, from HSE06's orbitals. The contact term includes VASP's perturbative term for the core's polarisation at O, which VASP finds with a GGA's potential in every method. It leaves out the frozen core's polarisation at Ga and Mg. No zero-field splitting is given, since this method can't give one for spins on heavier atoms or on separate anions. The calculation is scalar-relativistic, with no spin–orbit coupling, and so has no g shift and no orbital term. It has no vibrations either. Nuclear spins, moments and abundances are from EasySpin's table, after Stone (IAEA INDC(NDS)-0658 and 0650).", "lab_check": "For nuclei other than transition-metal guests' own, the method passed its check against 73 measured couplings of 45 centres: HSE06's median error in a coupling's size was 7%, with 65 within 30%. DD-PBE0's was 7%, r²SCAN's 10% and PBEsol's 19%. HSE06's median error in 16 measured quadrupole couplings' sizes was 8%, and 58 of 71 centres had the point group of their source's model. Signs weren't checked, and many of the measured values were read from abstracts or from others' tables. Another 8 measured centres have no finished calculation.", "known_error": "In tests in HSE06 on a few centres, the largest coupling of the atom with the most spin changed by up to 7% in a cell twice as large (5 centres, in SiC, AlN, Si₃N₄ and HfO₂), by up to 3% with a higher cutoff and finer grids (9 centres), and by under 1% when relaxed further (10). In the first two of those tests, weaker couplings changed by up to 11% and 6%. All of those were at the Γ point. For five more centres in smaller cells of InGaZnO₄, In₂O₃ and ZnO, three of them at a mean-value point, the higher cutoff and finer grids changed none by over 4%. In narrower gaps the spin reaches further, and the errors are larger: for Se⁺ in Si, in PBEsol, 512 sites on a mesh changed the nearest Si's coupling by about 20%, and a weaker one by over a factor of two. Each PAW file was tested on a few small radicals or free ions, against all-electron X2C in PySCF in the same functional, with the coupling's operator by our own code. Each isotope below has VASP's error in a for the worst test with s-like spin, and for the worst with pure p or d spin, whose a comes from polarisation alone, where there was such a test. Those errors are percentages of the all-electron HSE06 value, and a positive one lies on the side away from zero. With p or d spin, much of r²SCAN's and PBEsol's difference from HSE06 in a is this error in the core's treatment, so b and the atoms' spins compare the functionals more fairly. The field gradients weren't tested in that way. Quadrupole couplings of B, Zn, Ga, Ge and In may be somewhat off. Searching 61 defects again, with three times the random moves, found a lower state at 7 of their 183 stable charges (4%).", "definitions": "Couplings are for H = S·A·I, with the state's whole spin S, and include the sign of the isotope's magnetic moment. The isotropic part a is the contact term. The axial part b is half of the dipolar principal value of largest size, so an axial tensor has a + 2b along its axis and a − b across it. At g = 2, 28.0 MHz splits a line by 1 mT. Vzz is the electric field gradient's principal value of largest size, and η is |Vxx − Vyy|/|Vzz|. In the methods other than HSE06, b and Vzz are from the principal values whose axes lie nearest to HSE06's. An atom's spin is the net spin, in electrons, of all the space that is nearer to it than to any other atom, so a vacancy's is shared among its neighbours. The parts by angular momentum are those within its PAW sphere, which misses much of a diffuse orbital and can take in some of a neighbour's. Places are in Å from the defect's middle. They and the axes are in the Cartesian frame of the primitive cell below. A small v is a vacancy.", "structure_in_HSE06": {"in_words": "One Ga lies on a 6-fold site of Mg, with 6 O at 1.97 to 2.10 Å. A 6-fold site of Mg is empty, 2.90 Å from the Ga.", "atoms_as_element_x_y_z_spin": ["Ga 0.00 1.02 1.02 0.00", "O 0.00 1.19 -0.93 0.03", "O 0.00 -0.94 1.19 0.03", "O -2.03 1.07 1.07 0.00", "O 2.03 1.07 1.07 0.00", "O 0.00 1.09 3.12 0.00", "O 2.10 -1.02 -1.02 0.80", "O -2.10 -1.02 -1.02 0.80", "O 0.00 3.13 1.09 0.00", "O 0.00 -1.02 -3.24 0.06", "O 0.00 -3.24 -1.02 0.06", "Mg 0.00 -3.07 -3.07 0.00", "Mg 0.00 1.02 -3.09 0.00", "Mg 0.00 -3.10 1.02 0.00", "Mg 2.06 1.12 -1.04 0.00", "Mg -2.06 -1.04 1.12 0.00", "Mg -2.06 1.12 -1.04 0.00", "Mg 2.06 -1.04 1.12 0.00"]}, "spin_on_all_atoms_by_element": {"HSE06": {"Ga": 0.0, "Mg": -0.03, "O": 2.03}, "DD-PBE0": {"Ga": 0.0, "Mg": -0.02, "O": 2.02}, "r²SCAN": {"Ga": 0.0, "Mg": -0.04, "O": 2.04}, "PBEsol": {"Ga": 0.0, "Mg": -0.02, "O": 2.02}}, "isotopes": {"⁶⁹Ga": {"I": "3/2", "γ/2π_MHz/T": 10.248, "Q_barn": 0.171, "natural_abundance_percent": 60.108, "tests_on_radicals": {"with s-like spin": {"all_electron_a_in_HSE06_MHz": 1783, "VASP's_error_percent": {"HSE06": -1, "r²SCAN": -3, "PBEsol": 0}}, "with pure p spin": {"all_electron_a_in_HSE06_MHz": -310, "VASP's_error_percent": {"HSE06": 22, "r²SCAN": 31, "PBEsol": 5}}, "VASP's_error_in_b_in_HSE06_percent": -2}}, "¹⁷O": {"I": "5/2", "γ/2π_MHz/T": -5.774, "Q_barn": -0.0256, "natural_abundance_percent": 0.038, "tests_on_radicals": {"with s-like spin": {"all_electron_a_in_HSE06_MHz": -275, "VASP's_error_percent": {"HSE06": 3, "r²SCAN": 15, "PBEsol": 6}}, "with pure p spin": {"all_electron_a_in_HSE06_MHz": -58.8, "VASP's_error_percent": {"HSE06": 5, "r²SCAN": 69, "PBEsol": 19}}, "VASP's_error_in_b_in_HSE06_percent": 2}}, "²⁵Mg": {"I": "5/2", "γ/2π_MHz/T": -2.608, "Q_barn": 0.199, "natural_abundance_percent": 10.0, "tests_on_radicals": {"with s-like spin": {"all_electron_a_in_HSE06_MHz": -177, "VASP's_error_percent": {"HSE06": 0, "r²SCAN": -6, "PBEsol": 0}}, "VASP's_error_in_b_in_HSE06_percent": 1}}}, "about_the_shells": "No symmetry was imposed on the runs. The approximate point group has those of the crystal's operations that keep the nearby atoms within 0.07 Å (0.2 Å in a flexible network, if its bonds match), and the main spins and their couplings within 15%, in HSE06 or on a mesh if one was run. Spins and tensors are averaged over it, since the supercell and its k-point often have less symmetry than the defect. Where they split like nuclei by more than that, the group found is too low. A shell is the nuclei of one element that lie about as far from the defect's middle and whose principal values match within about 5% of the largest, by symmetry or by chance. Its values are their mean, and its place, neighbours and axis are those of one of them. Only the defect's own atoms, those with the most spin and the most strongly coupled are given, and none that lies nearly as close to the defect's image in the next cell. The values are for one frozen structure, whose spin can be gathered on fewer atoms than ESR finds. A real centre that hops or tunnels between like distortions shows their average, and one on another of the host's sites may differ.", "approximate_point_group": "C2v", "shells": [{"nucleus": "⁶⁹Ga", "count": 1, "role": "the defect's own", "place_Å": "0.00 1.02 1.02", "from_the_nearest_atom_with_the_most_spin_Å": 3.57, "neighbours": "6 O at 1.97 to 2.10 Å", "spin_on_each_atom": {"HSE06": -0.001, "DD-PBE0": -0.001, "r²SCAN": -0.001, "PBEsol": -0.001}, "spin_in_its_sphere_in_HSE06": {"p": -0.001}, "isotropic_a_MHz": {"HSE06": -2.38, "DD-PBE0": -1.7, "r²SCAN": -5.16, "PBEsol": -5.73}, "axial_b_MHz": {"HSE06": 0.22, "DD-PBE0": 0.21, "r²SCAN": 0.25, "PBEsol": 0.24}, "principal_values_in_HSE06_MHz": [-2.82, -2.4, -1.94], "quadrupole_coupling_eQVzz/h_MHz": {"HSE06": -6.98, "DD-PBE0": -7.1, "r²SCAN": -6.83, "PBEsol": -6.91}, "η_in_HSE06": 0.2}, {"nucleus": "¹⁷O", "count": 2, "role": "the one with the most spin in HSE06", "place_Å": "2.10 -1.02 -1.02", "neighbours": "5 Mg at 2.14 to 2.23 Å", "spin_on_each_atom": {"HSE06": 0.799, "DD-PBE0": 0.857, "r²SCAN": 0.632, "PBEsol": 0.484}, "spin_in_its_sphere_in_HSE06": {"s": 0.012, "p": 0.635}, "isotropic_a_MHz": {"HSE06": -23.0, "DD-PBE0": -26.3, "r²SCAN": -39.4, "PBEsol": -11.7}, "core's_part_of_a_in_HSE06_MHz": 49.6, "axial_b_MHz": {"HSE06": -59.1, "DD-PBE0": -62.9, "r²SCAN": -47.4, "PBEsol": -35.3}, "principal_values_in_HSE06_MHz": [-141, 36.1, 36.1], "axis_of_b_in_HSE06": "1.00 0.03 0.03", "quadrupole_coupling_eQVzz/h_MHz": {"HSE06": -14.9, "DD-PBE0": -16.0, "r²SCAN": -11.5, "PBEsol": -8.22}, "η_in_HSE06": 0.0}, {"nucleus": "¹⁷O", "count": 2, "place_Å": "0.00 -3.24 -1.02", "from_the_nearest_atom_with_the_most_spin_Å": 3.06, "neighbours": "5 Mg at 2.02 to 2.06 Å", "spin_on_each_atom": {"HSE06": 0.059, "DD-PBE0": 0.04, "r²SCAN": 0.102, "PBEsol": 0.118}, "spin_in_its_sphere_in_HSE06": {"s": 0.001, "p": 0.053}, "isotropic_a_MHz": {"HSE06": -3.34, "DD-PBE0": -3.32, "r²SCAN": -6.12, "PBEsol": -2.51}, "core's_part_of_a_in_HSE06_MHz": 4.25, "axial_b_MHz": {"HSE06": -2.72, "DD-PBE0": -2.01, "r²SCAN": -4.03, "PBEsol": -4.32}, "principal_values_in_HSE06_MHz": [-8.77, -3.18, 1.93], "quadrupole_coupling_eQVzz/h_MHz": {"HSE06": -0.66, "DD-PBE0": -0.67, "r²SCAN": -0.66, "PBEsol": -0.66}, "η_in_HSE06": 0.78}, {"nucleus": "¹⁷O", "count": 4, "place_Å": "4.17 -1.02 1.05", "from_the_nearest_atom_with_the_most_spin_Å": 2.93, "neighbours": "6 Mg at 2.08 to 2.15 Å", "spin_on_each_atom": {"HSE06": 0.029, "DD-PBE0": 0.023, "r²SCAN": 0.038, "PBEsol": 0.041}, "spin_in_its_sphere_in_HSE06": {"s": 0.001, "p": 0.027}, "isotropic_a_MHz": {"HSE06": -1.2, "DD-PBE0": -1.41, "r²SCAN": -2.11, "PBEsol": -0.64}, "core's_part_of_a_in_HSE06_MHz": 2.16, "axial_b_MHz": {"HSE06": -2.69, "DD-PBE0": -2.25, "r²SCAN": -3.25, "PBEsol": -3.21}, "principal_values_in_HSE06_MHz": [-6.59, 1.51, 1.49], "axis_of_b_in_HSE06": "0.72 0.01 0.69", "quadrupole_coupling_eQVzz/h_MHz": {"HSE06": -0.72, "DD-PBE0": -0.64, "r²SCAN": -0.77, "PBEsol": -0.71}, "η_in_HSE06": 0.5}, {"nucleus": "¹⁷O", "count": 4, "place_Å": "-4.19 -3.10 -1.02", "from_the_nearest_atom_with_the_most_spin_Å": 2.95, "neighbours": "6 Mg at 2.08 to 2.14 Å", "spin_on_each_atom": {"HSE06": 0.025, "DD-PBE0": 0.02, "r²SCAN": 0.033, "PBEsol": 0.036}, "spin_in_its_sphere_in_HSE06": {"p": 0.023}, "isotropic_a_MHz": {"HSE06": -0.98, "DD-PBE0": -1.15, "r²SCAN": -1.76, "PBEsol": -0.49}, "core's_part_of_a_in_HSE06_MHz": 1.87, "axial_b_MHz": {"HSE06": -2.36, "DD-PBE0": -1.97, "r²SCAN": -2.87, "PBEsol": -2.88}, "principal_values_in_HSE06_MHz": [-5.7, 1.38, 1.37], "axis_of_b_in_HSE06": "0.73 0.68 -0.01", "quadrupole_coupling_eQVzz/h_MHz": {"HSE06": -0.65, "DD-PBE0": -0.58, "r²SCAN": -0.69, "PBEsol": -0.67}, "η_in_HSE06": 0.63}, {"nucleus": "²⁵Mg", "count": 2, "place_Å": "4.33 -1.03 -1.03", "from_the_nearest_atom_with_the_most_spin_Å": 2.23, "neighbours": "6 O at 2.01 to 2.23 Å", "spin_on_each_atom": {"HSE06": 0.008, "DD-PBE0": 0.01, "r²SCAN": 0.005, "PBEsol": 0.006}, "spin_in_its_sphere_in_HSE06": {"s": -0.002, "p": 0.001, "d": 0.003}, "isotropic_a_MHz": {"HSE06": 2.82, "DD-PBE0": 2.52, "r²SCAN": 2.29, "PBEsol": 1.41}, "axial_b_MHz": {"HSE06": -0.42, "DD-PBE0": -0.48, "r²SCAN": -0.33, "PBEsol": -0.26}, "principal_values_in_HSE06_MHz": [3.24, 3.24, 1.97], "axis_of_b_in_HSE06": "1.00 0.00 0.00", "quadrupole_coupling_eQVzz/h_MHz": {"HSE06": 6.34, "DD-PBE0": 7.1, "r²SCAN": 4.58, "PBEsol": 2.84}, "η_in_HSE06": 0.07}, {"nucleus": "²⁵Mg", "count": 4, "place_Å": "-2.04 -3.17 -1.03", "from_the_nearest_atom_with_the_most_spin_Å": 2.15, "neighbours": "6 O at 2.04 to 2.15 Å", "spin_on_each_atom": {"HSE06": -0.005, "DD-PBE0": -0.005, "r²SCAN": -0.005, "PBEsol": -0.004}, "spin_in_its_sphere_in_HSE06": {"s": -0.001, "p": -0.001, "d": -0.001}, "isotropic_a_MHz": {"HSE06": 1.15, "DD-PBE0": 1.07, "r²SCAN": 1.2, "PBEsol": 1.13}, "axial_b_MHz": {"HSE06": -0.11, "DD-PBE0": -0.12, "r²SCAN": -0.06, "PBEsol": -0.04}, "principal_values_in_HSE06_MHz": [1.29, 1.23, 0.94], "axis_of_b_in_HSE06": "0.01 1.00 0.00", "quadrupole_coupling_eQVzz/h_MHz": {"HSE06": 3.53, "DD-PBE0": 3.96, "r²SCAN": 2.29, "PBEsol": 1.22}, "η_in_HSE06": 0.48}, {"nucleus": "²⁵Mg", "count": 4, "place_Å": "2.06 -1.04 1.12", "from_the_nearest_atom_with_the_most_spin_Å": 2.14, "neighbours": "6 O at 2.06 to 2.14 Å", "spin_on_each_atom": {"HSE06": -0.005, "DD-PBE0": -0.005, "r²SCAN": -0.005, "PBEsol": -0.003}, "spin_in_its_sphere_in_HSE06": {"s": -0.001, "p": -0.001, "d": -0.001}, "isotropic_a_MHz": {"HSE06": 1.06, "DD-PBE0": 1.02, "r²SCAN": 1.02, "PBEsol": 0.95}, "axial_b_MHz": {"HSE06": -0.11, "DD-PBE0": -0.12, "r²SCAN": -0.07, "PBEsol": -0.05}, "principal_values_in_HSE06_MHz": [1.19, 1.15, 0.83], "axis_of_b_in_HSE06": "0.07 0.00 1.00", "quadrupole_coupling_eQVzz/h_MHz": {"HSE06": 2.49, "DD-PBE0": 2.88, "r²SCAN": 1.37, "PBEsol": 0.44}, "η_in_HSE06": 0.7}], "agreement_between_methods": {"about": "Each is against HSE06. The overlap is 1 − Σ|s − s′|/Σ(|s| + |s′|) over all atoms, and is 1 where their spins are the same. The counts and the mean are over the shells above that have a principal value of 5 MHz or more in HSE06, and the mean is of the changes' sizes, in the principal value whose axis lies nearest to that of HSE06's largest.", "DD-PBE0": {"overlap_of_the_atoms'_spins": 0.94, "shells_with_the_same_sign_of_a": "4 of 4", "same_strongest_shell": true, "mean_change_in_the_largest_principal_value_percent": 11}, "r²SCAN": {"overlap_of_the_atoms'_spins": 0.84, "shells_with_the_same_sign_of_a": "4 of 4", "same_strongest_shell": true, "mean_change_in_the_largest_principal_value_percent": 32}, "PBEsol": {"overlap_of_the_atoms'_spins": 0.7, "shells_with_the_same_sign_of_a": "4 of 4", "same_strongest_shell": true, "mean_change_in_the_largest_principal_value_percent": 21}}, "host_crystal": {"space_group": "Fm-3m", "primitive_cell_Å": ["2.1019 -2.1019 0.0000", "-2.1019 0.0000 -2.1019", "2.1019 2.1019 0.0000"], "supercell_matrix": [[1, 4, 5], [-1, -2, 3], [3, -2, -1]], "nearest_image_Å": 12.6}, "run_times": ["a rough start in PBEsol or PBEsol+U, an HSE06 relaxation, and the couplings in HSE06 and then in the three other methods, in VASP (159 atoms): 3,825 s on 16 vCPUs (AMD EPYC)."]}